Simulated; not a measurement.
{"formula": "CaSi2B2O8", "space_group": "Pnma", "property": "the electronic and static permittivities, Born charges and optical vibrations at Γ", "method": {"name": "the dielectric response, starting from the crystal as relaxed in r²SCAN0", "program": "our DFT code", "run_in": "r²SCAN0", "as_run": ["Our DFT code calculated the response to a field and the vibrations at Γ by perturbation theory in r²SCAN0, for the relaxed crystal. The force constants come from a coarser k-mesh than usual, and are corrected by the change that r²SCAN shows between the two."], "by_quantity": ["birefringence: r²SCAN0, of the electrons alone, at long wavelengths; in size", "refractive index: r²SCAN0, of the electrons alone, at long wavelengths"], "in_general": "Perturbation theory gives the electronic permittivity and, except in most magnets, the Born charges. Where it can't take the ground state's functional, another stands in. Harmonic vibrations give the ions' part. Against measurements, r²SCAN's electronic permittivity was typically 5% off (HSE06's 2%), at worst 31% high or 66% low, and the top frequency 3%. Across 120 crystals, r²SCAN's static permittivity was typically 4% off below 20, and 21% above. Our DFT code gives the electrons' response and force constants. A repeat uses VASP. Our own scripts take slopes where runs give only forces or Berry phases, impose symmetry and sum rules, find the modes, and apply Gonze and Lee's formulas."}, "notes": ["Our DFT code calculated the response to a field and the vibrations at Γ by perturbation theory in r²SCAN0, for the relaxed crystal. The force constants come from a coarser k-mesh than usual, and are corrected by the change that r²SCAN shows between the two."], "values": {"electronic_permittivity": 2.57, "static_permittivity": 6.6, "refractive_index": 1.602, "birefringence": 0.005, "lowest_optical_vibration_at_Γ_in_cm⁻¹": 104, "highest_vibration_at_Γ_without_the_longitudinal_shift_in_cm⁻¹": 1216, "highest_vibration_at_Γ_with_the_longitudinal_shift_in_cm⁻¹": 1255}, "structure": {"cell": {"a": 8.003, "b": 7.698, "c": 8.73}, "sites": [["Ca", "4c", 0.1148, 0.25, 0.0764], ["Si", "8d", 0.0532, 0.0554, 0.6925], ["B", "8d", 0.2415, 0.0795, 0.4194], ["O", "4c", 0.3159, 0.25, 0.429], ["O", "4c", 0.4869, 0.25, 0.8359], ["O", "8d", 0.1009, 0.0782, 0.314], ["O", "8d", 0.1266, 0.0417, 0.8646], ["O", "8d", 0.1927, 0.0036, 0.5677]], "relaxed_in": "r²SCAN0", "starting_structure": "a measured one from the Crystallography Open Database"}, "notes_on_the_results": {"notes": ["Electronic permittivity ε∞, with the ions held: 2.56 along a, 2.57 along b and 2.57 along c, with a mean of 2.57. Well below the gap and above the vibrations, the mean gives a refractive index of 1.602, and the birefringence is 0.005.", "Born charges in e, as means over directions, with their range over an element's sites: Ca +2.46, Si +3.27, B +2.56, O −1.78 to −1.72.", "Static permittivity, with the ions free and the cell held: 6.55 along a, 6.90 along b and 6.50 along c, with a mean of 6.65. Of the 4.08 that the ions add to the mean, 0.63 comes from the vibration at 200 cm⁻¹ (kinetic energy 77% Ca and 14% O), 0.43 from that at 206 cm⁻¹ (71% Ca and 23% O) and 0.37 from that at 213 cm⁻¹ (79% Ca and 16% O). The lowest vibration that adds 0.1 or more is at 104 cm⁻¹ (72% O and 16% Si), and adds 0.18. The polar vibrations' mean frequency, weighted by what each adds and taken over inverse squares, is 239 cm⁻¹.", "Optical vibrations at Γ, without the longitudinal shift, run from 104 to 1216 cm⁻¹, and number 153. The lowest one's kinetic energy is 72% O and 16% Si, and the highest one's 50% O and 42% B. With the field that a long polar wave brings, the highest frequency in any direction is 1255 cm⁻¹, and that vibration's kinetic energy is 57% O, 22% B and 21% Si."]}, "run_times": {"this_calculation": ["Our DFT code, r²SCAN0 DFPT Γ-point phonons with their ground state (52 atoms, 8 k-points): 64 min on 32 vCPUs (Intel Xeon).", "Our DFT code, r²SCAN DFPT Γ-point phonons with their ground state, 2 runs (52 atoms): 2.0 min (3×3×3 k-mesh) and 2.5 min (8 k-points) on 16 vCPUs.", "Our DFT code, r²SCAN0 single point (52 atoms, 4 k-points): 16 s on 16 vCPUs (AMD EPYC).", "Our DFT code, r²SCAN0 DFPT permittivity and Born charges with their ground state (52 atoms, 4 k-points): 6.6 min on 16 vCPUs (AMD EPYC).", "Together these used 37 vCPU-hours."]}}